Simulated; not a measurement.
{"formula": "LaC2AtO6", "space_group": "C2/c", "property": "spin–orbit splittings at the band edges", "method": {"name": "r²SCAN with spin–orbit coupling", "program": "dft", "known_error": "In our tests on 11 semiconductors with no atom heavier than tellurium, r²SCAN's split-off energies were typically 5% under the measured ones (in Carrier and Wei, arXiv:cond-mat/0403409), while its gaps are usually too narrow, and its spin splittings have had only one test against measurement (Sakano et al., arXiv:1205.3005)."}, "notes": ["The bands, and so the gap, were made self-consistent with spin–orbit coupling, with no atom moved.", "The crystal has an inversion, which with time reversal keeps every level twofold, so no band's spins are split.", "Coordinates of k are in the reciprocal axes of the conventional cell.", "The remaining notes are on the crystal's structure and ground state.", "Nearly all the compounds of At from which the hull is built are copies of like elements' compounds, so a missing competing phase is likelier than usual.", "Spin–orbit coupling, left out unless a result names it, is strong in At. In our r²SCAN tests it raised four astatides' formation energies by 0.2 eV per At atom, lowered KAtF₄'s by as much, and narrowed the astatides' gaps by up to 0.9 eV.", "The gap in r²SCAN is typically 20 to 30% too narrow, by our tests.", "With spin–orbit coupling a gap in r²SCAN is usually too narrow, so it needn't be nearer the real one than the gap without."], "structure": {"cell": {"a": 9.696, "b": 9.48, "c": 7.992, "beta": 122.83}, "sites": [["La", "4e", 0, 0.075, 0.25], ["C", "8f", 0.2533, 0.141, 0.7748], ["At", "4e", 0, 0.603, 0.25], ["O", "8f", 0.1312, 0.0879, 0.6135], ["O", "8f", 0.1542, 0.2655, 0.2211], ["O", "8f", 0.2321, 0.4127, 0.0645]], "relaxed_in": "r²SCAN", "starting_structure": "a guess, made by putting other elements into another crystal's structure, with its cell estimated from like compounds, by learned potentials and a fit to DFT's volumes"}, "values": {"r²SCAN_gap_without_the_coupling_eV": 3.03, "r²SCAN_gap_with_the_coupling_eV": 2.55, "valence_top_at": "near k = (0.12, 0, 0.22)", "conduction_bottom_at": "near k = (0.29, 0, −0.31)", "valence_spin_splitting_meV": 0, "valence_spin_splitting_coefficient_α_eV_Å": 0, "conduction_spin_splitting_meV": 0, "conduction_spin_splitting_coefficient_α_eV_Å": 0}, "ground_state": {"method": "r²SCAN", "program": "dft", "energy_above_hull_meV_per_atom": 43, "magnetic_order": "none"}, "notes_on_the_results": {"notes": ["Without the coupling, the valence edge at the zone-boundary point k = (0.5, 0.5, 0) has three levels within 403 meV. With it, the second pair of levels there lies 202 meV lower than the first, and the third 1.52 eV lower. The closest fit to one threefold level has a split-off energy of 1.39 eV. That doesn't count as a value, since levels so far apart may be unrelated, and fit by chance.", "Without the coupling, the conduction edge isn't a threefold level that lies clear of the other bands, so it gets no split-off energy."]}, "run_times": {"this_property": ["r²SCAN+SOC single point with band energies (20 atoms, 32 k-points, with a search for the band edges over many further k-points): 4.0 min on 16 vCPUs (AMD EPYC)."]}}